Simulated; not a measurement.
{"formula": "Sc3ZrRh4", "space_group": "R-3m", "property": "optical response and colour of a metal", "method": {"name": "r²SCAN", "program": "dft", "known_error": "In our tests on 21 metals, its reflectance near 633 nm missed the measured one by 4 percentage points in the median, but by 19 to 28 in copper, TiN and AuAl₂, and in an earlier test by 38 in VN."}, "notes": ["The spectrum is that of independent particles, without local fields or spin–orbit coupling. The free electrons' damping isn't calculated, but taken as 0.1 eV. The transitions between bands are smeared by 0.1 eV, and their lifetimes, which would smooth peaks and dips, are left out.", "A reflectance is a flat surface's at normal incidence, and the colour is that of its mirror reflection in daylight. They and ε are means over polarisations. The film is free-standing and has that mean ε, and the sunlight is AM1.5G. The sphere is far smaller than the wavelength, and a value for a range is a mean over photon energy. The dip is the lowest clear local minimum from 390 to 750 nm, and its place is only rough.", "The lowest plasmon is taken as the first energy at which ε₁ rises through zero with an ε₂ under 2, or under 5 if that zero is sharp. The strongest peak of energy loss can lie far higher. Over 8 eV ε₁ often grazes zero, so the plasmon can be many eV wide, and another zero could have counted. Its energy hasn't been tested against measurement."], "values": {"unscreened_plasma_energy_of_free_electrons_eV": 4.95, "least_unscreened_plasma_energy_over_polarisations_eV": 4.88, "polarisation_of_plasmon_and_onset": "none, as they are those of the mean ε", "lowest_plasmon_eV": 11.13, "interband_onset_eV": null, "reflectance_percent": {"450 nm": 32, "550 nm": 38, "633 nm": 52, "650 nm": 53}, "permittivity_at_633_nm": {"ε1": -3.5, "ε2": 12}, "dip_in_reflectance": {"wavelength_nm": 420, "reflectance_percent": 31}, "interband_ε2": {"0.5 eV": 56, "0.75 eV": 31, "1 eV": 25, "1.25 eV": 20, "1.5 eV": 16, "2 eV": 11, "3 eV": 7.4, "5 eV": 13}, "plasmonic_quality_−ε1/ε2_at_633_nm": 0.29, "colour_CIELAB": {"L*": 70, "a*": 7, "b*": 11, "C*": 13}, "sunlight_absorbed_by_an_opaque_piece_percent": 44, "daylight_through_a_10_nm_film_percent": 42, "width_of_hyperbolic_range_eV": 0.0, "absorption_of_a_small_sphere_in_water_um2_per_um3": {"400 to 700 nm": 19, "700 to 1350 nm": 7.2}, "mean_interband_ε2_from_800_to_2500_nm": 27}, "structure": {"cell": {"a": 4.574, "c": 22.395}, "sites": [["Sc", "3a", 0, 0, 0], ["Sc", "6c", 0, 0, 0.252], ["Zr", "3b", 0, 0, 0.5], ["Rh", "6c", 0, 0, 0.1262], ["Rh", "6c", 0, 0, 0.3761]], "relaxed_in": "r²SCAN", "starting_structure": "a calculated one from the Alexandria database"}, "ground_state": {"method": "r²SCAN", "program": "dft", "energy_above_hull_meV_per_atom": 14, "magnetic_order": "none"}, "notes_on_the_results": {"notes": ["The free electrons' plasma energy is 4.95 eV (5.0 across c and 4.9 along c). The mean ε₁ first rises through zero at 2.19 eV, but with an ε₂ of 9.0 that is too damped to count as a plasmon. The lowest zero that is sharp, or has little loss, is the plasmon at 11.13 eV.", "Up to 8 eV, the mean ε₂ of the transitions between bands has a local peak of 25 at 4.3 eV. It is already over 1 at 0.3 eV, the lowest energy that is looked at, so no onset is given. A clear window, in which it stays under 1 just above the plasmon, is looked for only where the plasmon lies under 5 eV.", "Between 0.5 and 5 eV, a small sphere of it in water absorbs with its most prominent peak at 2.16 eV, where its cross-section for each volume is 23 μm² per μm³ and ε is −0.83 + 9.3i for the polarisation that absorbs most. By 5 eV that cross-section has risen further, to 38. The sphere's plasmon needs ε₁ near −3.5 and a small ε₂."]}, "run_times": {"this_property": ["r²SCAN single point with independent-particle optics (8 atoms, 500 k-points, 139 bands, k·p interpolation between the k-points): 93 s on 4 vCPUs (AMD EPYC)."]}}